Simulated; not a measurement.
{"formula": "LaPtSn3", "space_group": "Cmmm", "property": "optical response and colour of a metal", "method": {"name": "r²SCAN", "program": "dft", "known_error": "In our tests on 21 metals, its reflectance near 633 nm missed the measured one by 4 percentage points in the median, but by 19 to 28 in copper, TiN and AuAl₂, and in an earlier test by 38 in VN."}, "notes": ["The spectrum is that of independent particles, without local fields or spin–orbit coupling. The free electrons' damping isn't calculated, but taken as 0.1 eV. The transitions between bands are smeared by 0.1 eV, and their lifetimes, which would smooth peaks and dips, are left out.", "A reflectance is a flat surface's at normal incidence, and the colour is that of its mirror reflection in daylight. They and ε are means over polarisations. The film is free-standing and has that mean ε, and the sunlight is AM1.5G. The sphere is far smaller than the wavelength, and a value for a range is a mean over photon energy.", "r²SCAN misplaces the f levels of La, so the transitions from or to them are unreliable.", "The lowest plasmon is taken as the first energy at which ε₁ rises through zero with an ε₂ under 2, or under 5 if that zero is sharp. The strongest peak of energy loss can lie far higher. Over 8 eV ε₁ often grazes zero, so the plasmon can be many eV wide, and another zero could have counted. Its energy hasn't been tested against measurement.", "The remaining notes are on the crystal's structure and ground state.", "r²SCAN puts grey tin, the reference for Sn, about 0.1 eV per atom too far below white tin, the metal (against the real difference in Mehl et al., arXiv:2010.07168). So a metal's formation energy can be about 0.1 eV too high for each Sn atom, as our fit to measured intermetallics also finds, with a wide scatter. That changes its energy above the hull only where elemental Sn is a competing phase."], "structure": {"cell": {"a": 4.624, "b": 24.687, "c": 4.561}, "sites": [["La", "4i", 0, 0.1672, 0], ["Pt", "4j", 0, 0.3867, 0.5], ["Sn", "4i", 0, 0.4424, 0], ["Sn", "4j", 0, 0.0579, 0.5], ["Sn", "4j", 0, 0.282, 0.5]], "relaxed_in": "r²SCAN", "starting_structure": "a calculated one from the Alexandria database"}, "values": {"unscreened_plasma_energy_of_free_electrons_eV": 3.68, "least_unscreened_plasma_energy_over_polarisations_eV": 2.07, "polarisation_of_plasmon_and_onset": "along a", "lowest_plasmon_eV": 12.75, "interband_onset_eV": null, "reflectance_percent": {"450 nm": 49, "550 nm": 53, "633 nm": 52, "650 nm": 52}, "permittivity_at_633_nm": {"ε1": 3.9, "ε2": 20}, "interband_ε2": {"0.5 eV": 27, "0.75 eV": 32, "1 eV": 27, "1.25 eV": 28, "1.5 eV": 24, "2 eV": 21, "3 eV": 15, "5 eV": 8.3}, "colour_CIELAB": {"L*": 78, "a*": 0, "b*": 3, "C*": 3}, "sunlight_absorbed_by_an_opaque_piece_percent": 45, "daylight_through_a_10_nm_film_percent": 23, "width_of_hyperbolic_range_eV": 0.0, "absorption_of_a_small_sphere_in_water_um2_per_um3": {"400 to 700 nm": 15, "700 to 1350 nm": 4.9}, "mean_interband_ε2_from_800_to_2500_nm": 28}, "ground_state": {"method": "r²SCAN", "program": "dft", "energy_above_hull_meV_per_atom": 11, "magnetic_order": "none"}, "notes_on_the_results": {"notes": ["The free electrons' plasma energy is 3.68 eV (4.4 along a, 2.1 along b and 4.1 along c). The plasmon is given for light polarised along a, where the crystal conducts best. That polarisation's ε₁ first rises through zero at 1.81 eV, but with an ε₂ of 17 that is too damped to count as a plasmon. The lowest zero that is sharp, or has little loss, is the plasmon at 12.75 eV.", "For light polarised along a, the ε₂ of the transitions between bands is already over 1 at 0.3 eV, the lowest energy that is looked at, so no onset is given. A clear window, in which it stays under 1 just above the plasmon, is looked for only where the plasmon lies under 5 eV.", "At 633 nm, by axis, ε is 4.0 + 18i along a, 9.8 + 26i along b and −2.0 + 17i along c. Depending on the polarisation, it reflects 49% along a, 54% along b and 54% along c, a contrast of 5 points.", "The absorption of a small sphere of it in water has no strong, clear peak between 0.5 and 5 eV, but rises to 60 μm² per μm³ by 5 eV. The sphere's plasmon needs ε₁ near −3.5 and a small ε₂.", "From 0.35 eV to 3.34 eV, ε₁ is negative for one polarisation and positive for another, and that is the widest of several such stretches. But to count as hyperbolic it has to be larger in size than ε₂ in both, and no such range is 0.05 eV wide. Within that stretch it comes nearest at 0.55 eV, where ε is −29 + 39i along a, 18 + 26i along b and −15 + 43i along c."]}, "run_times": {"this_property": ["r²SCAN single point with independent-particle optics (10 atoms, 240 k-points, 178 bands, k·p interpolation between the k-points): 3.0 min on 4 vCPUs (AMD EPYC)."]}}